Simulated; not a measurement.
{"formula": "ZnMnN", "space_group": "R3m", "property": "Bader charges", "method": {"name": "r²SCAN, with Bader's analysis of the density", "program": "our DFT code", "known_error": "In our tests on over 100 crystals, our DFT code's and VASP's mean charges of an element differed by 0.01 e in the median, and by about 0.3 e at most, in perchlorates, where our DFT code's match a calculation with all the electrons."}, "notes": ["A Bader charge is not an oxidation state: in a salt it's usually smaller, and in an alloy it also counts how the atoms share the space.", "Our own script averages the atoms' charges, and gives any maximum of the density on a bond between two like atoms of a non-metal or metalloid to those atoms.", "Electrons between the atoms, as in an electride, count as an atom's unless the density has a maximum there.", "The remaining notes are on the crystal's structure and ground state.", "r²SCAN can give a metal moments that are too large, or that the real one lacks, and can choose the wrong order."], "caution": "The crystal's structure or ground state is in some doubt; see the notes after the results.", "values": {"mean_charges_e": {"Zn": 0.19, "Mn": 1.12, "N": -1.3}, "mean_basin_volumes_Å3": {"Zn": 14.7, "Mn": 9.7, "N": 11.0}}, "structure": {"cell": {"a": 2.879, "c": 14.817}, "sites": [["Zn", "3a", 0, 0, 0], ["Mn", "3a", 0, 0, 0.475], ["N", "3a", 0, 0, 0.8687]], "relaxed_in": "r²SCAN", "starting_structure": "a calculated one from the Alexandria database"}, "ground_state": {"method": "r²SCAN", "program": "our DFT code", "energy_above_hull_meV_per_atom": 132, "magnetic_order": "antiferromagnetic"}, "notes_on_the_results": {"notes": ["The remaining notes are on the crystal's structure and ground state.", "In its magnetic order, a distortion strains the crystal by up to 1.3% and shifts atoms by up to 0.02 Å, which is averaged out in the structure that is given."]}, "run_times": {"this_property": ["Our DFT code, r²SCAN single point with Bader charges (6 atoms, 3,456 k-points, spin-polarised): 63 s on 16 vCPUs (AMD EPYC)."]}}